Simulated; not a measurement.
{"formula": "Zr3Pd2PtAl3", "space_group": "P-62m", "property": "plasma frequency and Fermi velocity", "method": {"name": "r²SCAN", "program": "The DFT code and BoltzTraP2 26.3.1", "known_error": "In our tests on 28 metals, its plasma frequencies missed the measured ones by 13% in the median and were mostly too high, most of all in the magnets Fe and FeSn, at 1.7 and 2.6 times the measured."}, "notes": ["BoltzTraP2 interpolated the bands from 273 irreducible k-points. The sums over the Fermi surface are at 300 K, without spin–orbit coupling. The plasma frequency is Drude's, unscreened. All electrons are taken to have one mean free path λ, which isn't calculated. Correlations that make electrons heavier are left out."], "caution": "Some of these results are doubtful; see the notes after them.", "structure": {"cell": {"a": 7.137, "c": 3.621}, "sites": [["Zr", "3f", 0.4016, 0, 0], ["Pd", "2d", "1/3", "2/3", 0.5], ["Pt", "1a", 0, 0, 0], ["Al", "3g", 0.7441, 0, 0.5]], "relaxed_in": "r²SCAN", "starting_structure": "a calculated one from the Open Quantum Materials Database"}, "values": {"plasma_frequency_eV": 2.91, "rms_fermi_velocity_1e5_m_per_s": 4.55, "resistivity_times_mean_free_path_1e-16_ohm_m2": 27.1, "lowest_plasma_frequency_eV": 0.97, "highest_plasma_frequency_eV": 4.85, "resistivity_times_mean_free_path_along_best_axis_1e-16_ohm_m2": 9.88, "resistivity_times_mean_free_path_along_worst_axis_1e-16_ohm_m2": 208}, "ground_state": {"method": "r²SCAN", "program": "dft", "energy_above_hull_meV_per_atom": 15, "magnetic_order": "none"}, "notes_on_the_results": {"notes": ["The plasma frequency is 0.97 eV in the ab plane and 4.85 along c, with a root mean square of 2.91. On their own k-mesh, these sums have 0.28 states per eV and atom at the Fermi level.", "The resistivity times λ is 208 × 10⁻¹⁶ Ω m² in the ab plane and 9.88 along c, with a harmonic mean of 27.1.", "Its free electrons move almost only along one direction. Such a metal often opens a gap by a Peierls distortion, which needs a larger cell or less symmetry than the relaxation allows."]}, "run_times": {"this_property": ["r²SCAN single point with band energies, 2 runs (9 atoms, 396 k-points): 20 s (bands at 56 k-points) and 29 s (bands at 120 k-points) on 4 vCPUs (AMD EPYC).", "r²SCAN single point with band energies, 3 runs (9 atoms, 396 k-points): from 12 s (bands at 273 k-points) to 18 s (bands at 320 k-points) on 16 vCPUs (AMD EPYC), summing to 45 s.", "BoltzTraP2, band interpolation and Boltzmann transport, 3 runs (9 atoms, 5 bands): from 3 s (56 irreducible k-points) to 4 s (273 irreducible k-points) on 4 vCPUs (AMD EPYC), summing to 11 s.", "Together these used 16 vCPU-minutes."]}}